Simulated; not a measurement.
{"fragment": "Al(CH3)F2", "formula": "AlCH3F2", "face": "Rh(100)", "about": "Part of a network of reactions for the thermal atomic layer deposition of Rh on itself. The slab was cut from the crystal at rev-vdW-DF2's lattice (a = 3.811 Å), and is 7.6 Å thick, with its lowest 60% of atoms held. In rev-vdW-DF2 its surface energy is 14% above that of the lowest face that was tried, (111). In rev-vdW-DF2's tests of this slab with Cl, CO and an adatom, a finer k-mesh than the energies' moved an energy of adsorption by up to 0.01 eV (0.6%), a wider cell (where the site was the same) by 0.007 eV (0.4%), and more held layers by 0.02 eV (1.1%), where the percentages are of those energies' mean size.", "method": "Plane-wave PAW DFT. rev-vdW-DF2 made the structures and vibrations, from starts that learned potentials proposed, and r²SCAN+rVV10, optB88-vdW and RPBE are single points on those structures. optB88-vdW is close kin to rev-vdW-DF2, so their agreement shows little, and RPBE has no dispersion, so it binds large fragments too weakly. A star marks what is adsorbed. Each fragment is alone in its cell on a clean face, where a film that grows is crowded and rough. Energies are electronic, with no zero-point energy unless they say so. The slab is Rh80, with its lowest 48 atoms held, in a cell of 1.16 nm² by 25 Å, with a dipole correction. Its k-mesh is 2×2 shifted for structures and 3×3 for energies, which are extrapolated from a Gaussian smearing of 0.2 eV. Each energy had a search for lower electronic states. rev-vdW-DF2's also tested for a magnet, and the other methods have spin only where it found one. Free molecules and solids were relaxed in rev-vdW-DF2 too, in cells and meshes of their own, and each method has one cutoff for them and the slab. Atoms count as bonded within 1.22 times the sum of their covalent radii plus 0.1 Å, and hollows of different stacking aren't told apart. Wavenumbers are with the slab held still, so by the reduced mass the stretch of a bond to one of its atoms is too low, by up to about half where that atom is much the lighter.", "search": "The learned potential PET-MAD relaxed 112 starts, which were made by docking it at random sites. It then tried 64 changes to the lowest. Another learned potential relaxed 144 more starts. DFT relaxed 5 of the proposed structures.", "known_errors": ["Against 9 binding energies of H, O and small molecules on Ru, Rh and Ir, derived from measurements, the mean absolute error was 0.33 eV (29% of the mean size) in rev-vdW-DF2, 0.49 (43%) in r²SCAN+rVV10, 0.33 (29%) in optB88-vdW and 0.29 (25%) in RPBE. In rev-vdW-DF2, all of them were too strong. RPBE's error is mostly that of NH₃ and two alkanes, which it binds too weakly or not at all. In rev-vdW-DF2, 7 differences between them of over 0.2 eV (0.61 on average) were 25% off, and 100% had the right sign. So rev-vdW-DF2 missed our pass mark (0.2 eV and 25%, with differences under 50% off and 85% right in sign). Trends between faces are barely tested. No measured case had a halogen, a precursor or a large ligand, or was on Mo or a compound.", "In all 26 whole reactions that were checked against tabulated enthalpies (of metal halides, carbonyls and RuO₄), all four methods put the way from the gaseous precursor to the film too far uphill, by a mean 1.6 to 1.9 eV a molecule (47% to 57% of the mean size). Their spread doesn't show this error, and how it's shared among the steps is unknown.", "A random 75 early fragments were searched again, about three times as hard and from another seed. In rev-vdW-DF2 that found a state over 0.1 eV lower (3% of a mean formation energy) in 6 of them, by at most 0.8 eV. The larger ones among them had had about 50 to 65 starts on PET-MAD, where later ones have 112."], "first_starts_that_became_something_else_on_PET-MAD": {"AlF2* + CH3*": 63}, "adsorption_energy_eV": {"reaction": "Al(CH3)F2(g) → Al(CH3)F2*", "rev-vdW-DF2": -1.23, "r²SCAN+rVV10": -1.62, "optB88-vdW": -1.31, "RPBE": -0.47, "range": "1.15 eV, 99% of their mean size (0.39 eV without RPBE)", "signs": "agree"}, "formation_energy_eV": {"reaction": "Al(solid) + CH4(g) + 2 HF(g) → Al(CH3)F2* + 1.5 H2(g)", "rev-vdW-DF2": -3.29, "r²SCAN+rVV10": -3.65, "optB88-vdW": -3.66, "RPBE": -2.35, "range": "1.31 eV, 40% of their mean size (0.37 eV without RPBE)", "signs": "agree"}, "desorption": {"about": "Whole, by detailed balance with an ideal gas, assuming that every collision sticks with no barrier, on 15 sites a nm². It may react sooner. The adsorbate's atoms vibrate harmonically on a rigid slab, with imaginary modes and those under 50 cm⁻¹ raised to that, which understates the entropy of what is loosely bound.", "°C": [200, 300, 400], "rev-vdW-DF2_zero_point_change_on_adsorbing_eV": 0.0, "free_energy_of_adsorption_at_10_Pa_eV": {"rev-vdW-DF2": [0.0, 0.25, 0.49], "r²SCAN+rVV10": [-0.39, -0.15, 0.09], "optB88-vdW": [-0.08, 0.17, 0.41], "RPBE": [0.76, 1.01, 1.25]}, "log10_rate_constant_per_s": {"rev-vdW-DF2": [4.0, 6.1, 7.5], "r²SCAN+rVV10": [-0.2, 2.6, 4.6], "optB88-vdW": [3.1, 5.4, 6.9], "RPBE": [12.1, 12.8, 13.2], "range": [12.3, 10.2, 8.6], "range_without_RPBE": [4.2, 3.5, 2.9]}}, "in_rev-vdW-DF2": {"bonded": "Al to 3 Rh; F to 1 Rh (×2)", "bonds_to_the_slab_Å": {"Al1–Rh(s)": [2.53, 3.09, 3.09], "F6–Rh(s)": [2.32], "F7–Rh(s)": [2.32]}, "own_bonds_Å": {"Al1–C2": 1.96, "C2–H3": 1.1, "C2–H4": 1.1, "C2–H5": 1.1, "Al1–F6": 1.74, "Al1–F7": 1.74}, "bader_charge_e": 0.0, "bader_charges_e": {"Al1": 2.34, "C2": -0.69, "H3": 0.01, "H4": 0.01, "H5": 0.01, "F6": -0.84, "F7": -0.84}, "work_function_eV": {"clean": 5.37, "with_it": 5.49}, "d_band_centre_of_the_bonded_atoms_when_clean_eV": -1.69, "largest_move_of_a_slab_atom_Å": 0.07, "wavenumbers_cm-1": "48 51 55 81 96 135 172 199 202 289 528 621 645 666 687 1154 1388 1400 2933 3015 3027", "structure_Å": "Al1 0.00 0.00 2.30; C2 -1.00 -1.00 3.65; H3 -2.08 -0.82 3.56; H4 -0.83 -2.08 3.55; H5 -0.68 -0.69 4.66; F6 -0.24 1.73 2.33; F7 1.73 -0.24 2.33; Rh(s) 2.01 -0.70 0.07; Rh(s) -0.70 2.01 0.07; Rh(s) -0.68 -0.68 -0.04"}, "doubts": ["Some of these results are doubtful; see the notes after them."], "notes_on_the_results": {"doubts": ["In DFT 2 of its 5 starts didn't stay whole, and the lowest of those became AlF2* + CH3*, so this minimum may be a high and short-lived one, whose energy is no guide to how strongly the face binds it."]}, "run_times": ["a search for a fragment's poses with the learned potential PET-MAD (87 atoms): 1,094 s on 16 vCPUs (Intel Xeon).", "relaxations with a learned potential, and not DFT (87 atoms): 12 s on one shared H100.", "rev-vdW-DF2 relaxation of a slab, 6 runs (80 to 87 atoms): 67 to 393 s each on 16 vCPUs (AMD EPYC, Intel Xeon).", "rev-vdW-DF2 single point on a slab, with a search for lower electronic states, 3 runs (80 to 87 atoms): 36 to 670 s each on 16 vCPUs (AMD EPYC, Intel Xeon).", "r²SCAN+rVV10 single point on a slab, with a search for lower electronic states, 2 runs (80 to 87 atoms): 157 to 199 s each on 16 vCPUs (AMD EPYC).", "optB88-vdW single point on a slab, with a search for lower electronic states, 2 runs (80 to 87 atoms): 102 to 129 s each on 16 vCPUs (AMD EPYC, Intel Xeon).", "RPBE single point on a slab, with a search for lower electronic states, 2 runs (80 to 87 atoms): 57 to 153 s each on 16 vCPUs (AMD EPYC, Intel Xeon).", "rev-vdW-DF2 force constants of an adsorbate by finite differences in the DFT code, 2 runs (87 atoms): 355 to 1,498 s each on 16 vCPUs (AMD EPYC, Intel Xeon)."]}